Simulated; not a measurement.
{"series": "HfO2 with 2n Sc on cation sites and n anion vacancies, in a cell of 32 formula units, as a (001) film at +2% strain", "what_changes": "the number n", "about": "These values are gathered from the members' own records, and the series may have further members that aren't given here. A pair of members is compared in the methods that have both. The methods disagree on it if two put it in opposite orders, each by more than any stated margin, and it's otherwise too close to tell if one is within that margin. Signs are counted likewise. A percentage is null where the mean size is within the margin. Agreement between methods doesn't show that they're right.", "quantities": [{"quantity": "the monoclinic (P2₁/c) phase's energy over that of the polar phase in the film's named orientation, in meV per formula unit", "methods_and_checks": ["DFT, from structures that the learned potential PET-MAD proposed. Each semilocal functional has its own relaxations, and any other method is a single point on those of r²SCAN+rVV10. A film is a bulk cell, strained from its own composition's stress-free polar phase. This phase takes its lowest orientation on that plane in r²SCAN+rVV10, while the polar one that it's set against isn't turned. The other methods mostly keep that orientation, which needn't be their lowest. The nearest checks against measurements follow, for r²SCAN+rVV10. The tetragonal phase's energy over the monoclinic's at 0 K, against the heats of that change in hot HfO2 and ZrO2: 28% too high on 2 values (mark 30%); the change is 98% off. This missed our marks. Whether the dopants with which one lab found a high remanent polarisation (Y, La, Sr, Ba, Nd, Sm and Er) favour polar over monoclinic HfO2, at 6.25%, more than those with a low one (Al, Ga, In, Mg, Co and Ni): 42 of 42 pairs go the right way. This met our marks. The order within either group wasn't tested. Which way HfO2's phases move with more Y, Sr, Ba, Mg or Ce, against experiment: 5 of 6 go the right way. This met our marks. The wrong one is Mg's."], "members": [{"member": "n = 0 (Hf32O64)", "r²SCAN+rVV10": -77.5, "r²SCAN": -95.2, "PBEsol": -92.9, "LDA": -82.9, "HSE06": -94.9, "RPA@r²SCAN": -79.7}, {"member": "n = 1 (Hf30Sc2O63)", "r²SCAN+rVV10": -78.4, "r²SCAN": -94.5, "PBEsol": -92.1, "LDA": -82.7, "HSE06": -95.1}, {"member": "n = 2 (Hf28Sc4O62)", "r²SCAN": -91.8, "PBEsol": -88.9, "LDA": -79.5, "HSE06": -92.6}]}, {"quantity": "the best-oriented polar phase's energy over that of the polar phase in the film's named orientation, in meV per formula unit", "methods_and_checks": ["DFT, from structures that the learned potential PET-MAD proposed. Each semilocal functional has its own relaxations, and any other method is a single point on those of r²SCAN+rVV10. A film is a bulk cell, strained from its own composition's stress-free polar phase. This phase takes its lowest orientation on that plane in r²SCAN+rVV10, while the polar one that it's set against isn't turned. The other methods mostly keep that orientation, which needn't be their lowest. The nearest checks against measurements follow, for r²SCAN+rVV10. The tetragonal phase's energy over the monoclinic's at 0 K, against the heats of that change in hot HfO2 and ZrO2: 28% too high on 2 values (mark 30%); the change is 98% off. This missed our marks. Whether the dopants with which one lab found a high remanent polarisation (Y, La, Sr, Ba, Nd, Sm and Er) favour polar over monoclinic HfO2, at 6.25%, more than those with a low one (Al, Ga, In, Mg, Co and Ni): 42 of 42 pairs go the right way. This met our marks. The order within either group wasn't tested. Which way HfO2's phases move with more Y, Sr, Ba, Mg or Ce, against experiment: 5 of 6 go the right way. This met our marks. The wrong one is Mg's."], "members": [{"member": "n = 0 (Hf32O64)", "r²SCAN+rVV10": -13.2, "r²SCAN": -13.3, "PBEsol": -11.8, "LDA": -11.4, "HSE06": -10.2, "RPA@r²SCAN": -13.4}, {"member": "n = 1 (Hf30Sc2O63)", "r²SCAN+rVV10": -15.7, "r²SCAN": -15.5, "PBEsol": -14.1, "LDA": -14.1, "HSE06": -12.0}, {"member": "n = 2 (Hf28Sc4O62)", "PBEsol": -11.1, "LDA": -10.9, "HSE06": -9.4}]}, {"quantity": "the polar phase's gap, in eV", "methods_and_checks": ["DFT, from structures that the learned potential PET-MAD proposed. Each semilocal functional has its own relaxations, and any other method is a single point on those of r²SCAN+rVV10. A film is a bulk cell, strained from its own composition's stress-free polar phase. The gap counts a defect's level. The nearest checks against measurements follow. The HSE06 gap, against a film of Hf0.5Zr0.5O2: 6% too high on 1 value (mark 10%). This met our marks."], "members": [{"member": "n = 0 (Hf32O64)", "r²SCAN+rVV10": 4.97, "r²SCAN": 5.01, "PBEsol": 4.39, "LDA": 4.36, "HSE06": 6.14, "G₀W₀@r²SCAN": 6.44}, {"member": "n = 1 (Hf30Sc2O63)", "r²SCAN+rVV10": 3.9, "r²SCAN": 4.01, "PBEsol": 3.54, "LDA": 3.47, "HSE06": 5.07}, {"member": "n = 2 (Hf28Sc4O62)", "r²SCAN+rVV10": 4.35, "r²SCAN": 4.43, "PBEsol": 3.87, "LDA": 3.83, "HSE06": 5.46}], "agreement": {"margin": 0.03, "all methods": {"on_each_member's_sign": {"agree": 3, "disagree": 0}, "on_each_pair's_order": {"agree": 3, "disagree": 0}}, "r²SCAN against r²SCAN+rVV10": {"on_each_member's_sign": {"agree": 3, "disagree": 0}, "on_each_pair's_order": {"agree": 3, "disagree": 0}, "mean_difference": 0.0767, "mean_absolute_difference_as_percent_of_the_mean_size": 1.7, "mean_absolute_difference_in_changes_between_members_as_percent_of_their_mean_size": 6.5}, "PBEsol against r²SCAN+rVV10": {"on_each_member's_sign": {"agree": 3, "disagree": 0}, "on_each_pair's_order": {"agree": 3, "disagree": 0}, "mean_difference": -0.473, "mean_absolute_difference_as_percent_of_the_mean_size": 10.7, "mean_absolute_difference_in_changes_between_members_as_percent_of_their_mean_size": 20.6}, "LDA against r²SCAN+rVV10": {"on_each_member's_sign": {"agree": 3, "disagree": 0}, "on_each_pair's_order": {"agree": 3, "disagree": 0}, "mean_difference": -0.52, "mean_absolute_difference_as_percent_of_the_mean_size": 11.8, "mean_absolute_difference_in_changes_between_members_as_percent_of_their_mean_size": 16.8}, "HSE06 against r²SCAN+rVV10": {"on_each_member's_sign": {"agree": 3, "disagree": 0}, "on_each_pair's_order": {"agree": 3, "disagree": 0}, "mean_difference": 1.15, "mean_absolute_difference_as_percent_of_the_mean_size": 26.1, "mean_absolute_difference_in_changes_between_members_as_percent_of_their_mean_size": 5.6}}}, {"quantity": "the barrier to uniform reversal by the tetragonal structure, in meV per formula unit", "methods_and_checks": ["DFT, from structures that the learned potential PET-MAD proposed. Each semilocal functional has its own relaxations, and any other method is a single point on those of r²SCAN+rVV10. A film is a bulk cell, strained from its own composition's stress-free polar phase. A barrier is its top over the starting state, so it leaves out the larger climb from any lower structure on the way. Barriers have no measured values. The nearest checks against measurements follow, for r²SCAN+rVV10. The steepest slope of a uniform reversal's energy against its polarisation, on the route where it's least, against the coercive fields along c of (111) HfO2 films with Ce, Y or Zr: 7.7 times as large on 5 values (mark 50%). This missed our marks. Films switch by nuclei and moving walls."], "members": [{"member": "n = 0 (Hf32O64)", "r²SCAN+rVV10": 84.6, "r²SCAN": 82.1, "PBEsol": 81.0, "LDA": 84.7, "HSE06": 83.1, "RPA@r²SCAN": 90.3}, {"member": "n = 1 (Hf30Sc2O63)", "note": "Its own record lists a doubt. In r²SCAN the band by the tetragonal structure falls into another phase, and has its top between two forms of that, so its top (52.3 meV per formula unit) isn't counted as this route's barrier. In PBEsol the band by the tetragonal structure falls into another phase, and has its top between two forms of that, so its top (51.1 meV per formula unit) isn't counted as this route's barrier.", "r²SCAN+rVV10": 57.3, "LDA": 57.1, "HSE06": 52.6}, {"member": "n = 2 (Hf28Sc4O62)", "note": "Its own record lists a doubt. In r²SCAN the band by the tetragonal structure settled on another way than in r²SCAN+rVV10, so its top (68.9 meV per formula unit) isn't counted as this route's barrier. In PBEsol the band by the tetragonal structure settled on another way than in r²SCAN+rVV10, so its top (69.9 meV per formula unit) isn't counted as this route's barrier.", "r²SCAN+rVV10": 73.6, "LDA": 76.6, "HSE06": 70.0}], "agreement": {"margin": 2.0, "all methods": {"on_each_member's_sign": {"agree": 3, "disagree": 0}, "on_each_pair's_order": {"agree": 3, "disagree": 0}}, "LDA against r²SCAN+rVV10": {"on_each_member's_sign": {"agree": 3, "disagree": 0}, "on_each_pair's_order": {"agree": 3, "disagree": 0}, "mean_difference": 0.967, "mean_absolute_difference_as_percent_of_the_mean_size": 1.5, "mean_absolute_difference_in_changes_between_members_as_percent_of_their_mean_size": 11.7}, "HSE06 against r²SCAN+rVV10": {"on_each_member's_sign": {"agree": 3, "disagree": 0}, "on_each_pair's_order": {"agree": 3, "disagree": 0}, "mean_difference": -3.27, "mean_absolute_difference_as_percent_of_the_mean_size": 4.5, "mean_absolute_difference_in_changes_between_members_as_percent_of_their_mean_size": 11.7}}}, {"quantity": "the barrier to uniform reversal across the cation planes, in meV per formula unit", "methods_and_checks": ["DFT, from structures that the learned potential PET-MAD proposed. Each semilocal functional has its own relaxations, and any other method is a single point on those of r²SCAN+rVV10. A film is a bulk cell, strained from its own composition's stress-free polar phase. A barrier is its top over the starting state, so it leaves out the larger climb from any lower structure on the way. Barriers have no measured values. The nearest checks against measurements follow, for r²SCAN+rVV10. The steepest slope of a uniform reversal's energy against its polarisation, on the route where it's least, against the coercive fields along c of (111) HfO2 films with Ce, Y or Zr: 7.7 times as large on 5 values (mark 50%). This missed our marks. Films switch by nuclei and moving walls."], "members": [{"member": "n = 0 (Hf32O64)", "r²SCAN+rVV10": 169.7, "r²SCAN": 190.6, "PBEsol": 171.2, "LDA": 158.1, "HSE06": 208.5, "RPA@r²SCAN": 174.3}, {"member": "n = 1 (Hf30Sc2O63)", "r²SCAN+rVV10": 168.4, "r²SCAN": 185.5, "PBEsol": 167.3, "LDA": 157.6, "HSE06": 201.7}, {"member": "n = 2 (Hf28Sc4O62)", "note": "Its own record lists a doubt. On the route across the cation planes, in r²SCAN+rVV10, r²SCAN, PBEsol and LDA, an atom ends on another site than its own, as when it fills a vacancy. That hop is part of the route's energies and of the charge that it moves.", "r²SCAN+rVV10": 164.0, "r²SCAN": 176.6, "PBEsol": 160.6, "LDA": 156.1, "HSE06": 192.3}], "agreement": {"margin": 2.0, "all methods": {"on_each_member's_sign": {"agree": 3, "disagree": 0}, "on_each_pair's_order": {"agree": 0, "disagree": 0, "too_close_to_tell": 3}}, "r²SCAN against r²SCAN+rVV10": {"on_each_member's_sign": {"agree": 3, "disagree": 0}, "on_each_pair's_order": {"agree": 2, "disagree": 0, "too_close_to_tell": 1}, "mean_difference": 16.9, "mean_absolute_difference_as_percent_of_the_mean_size": 10.1, "mean_absolute_difference_in_changes_between_members_as_percent_of_their_mean_size": 145.6}, "PBEsol against r²SCAN+rVV10": {"on_each_member's_sign": {"agree": 3, "disagree": 0}, "on_each_pair's_order": {"agree": 2, "disagree": 0, "too_close_to_tell": 1}, "mean_difference": -1.0, "mean_absolute_difference_as_percent_of_the_mean_size": 1.2, "mean_absolute_difference_in_changes_between_members_as_percent_of_their_mean_size": 86.0}, "LDA against r²SCAN+rVV10": {"on_each_member's_sign": {"agree": 3, "disagree": 0}, "on_each_pair's_order": {"agree": 0, "disagree": 0, "too_close_to_tell": 3}, "mean_difference": -10.1, "mean_absolute_difference_as_percent_of_the_mean_size": 6.0, "mean_absolute_difference_in_changes_between_members_as_percent_of_their_mean_size": 64.9}, "HSE06 against r²SCAN+rVV10": {"on_each_member's_sign": {"agree": 3, "disagree": 0}, "on_each_pair's_order": {"agree": 2, "disagree": 0, "too_close_to_tell": 1}, "mean_difference": 33.5, "mean_absolute_difference_as_percent_of_the_mean_size": 20.0, "mean_absolute_difference_in_changes_between_members_as_percent_of_their_mean_size": 184.2}}}, {"quantity": "the barrier on the lowest free path found, in meV per formula unit", "methods_and_checks": ["DFT, from structures that the learned potential PET-MAD proposed. Each semilocal functional has its own relaxations, and any other method is a single point on those of r²SCAN+rVV10. A film is a bulk cell, strained from its own composition's stress-free polar phase. A barrier is its top over the starting state, so it leaves out the larger climb from any lower structure on the way. On a free path the rows of atoms needn't reverse in step, so its barrier depends on the cell's size. The main method is r²SCAN+rVV10. The other methods have only the saddle that is highest in the main one. Barriers have no measured values. The nearest checks against measurements follow, for r²SCAN+rVV10. The steepest slope of a uniform reversal's energy against its polarisation, on the route where it's least, against the coercive fields along c of (111) HfO2 films with Ce, Y or Zr: 7.7 times as large on 5 values (mark 50%). This missed our marks. Films switch by nuclei and moving walls."], "members": [{"member": "n = 0 (Hf32O64)", "note": "Its rows are in step at its top. Its own record lists a doubt. In PET-MAD the free path passes through a structure 68 meV per formula unit below both polar states. The barrier that is given counts from the start, and the climb out of that structure is larger. On the free path HSE06 has only a point at the r²SCAN+rVV10 top, and is much lower there. Its own top may lie elsewhere on that path and be higher.", "r²SCAN+rVV10": 30.8, "r²SCAN": 17.7, "PBEsol": 26.7, "LDA": 43.5, "HSE06": 16.4}, {"member": "n = 1 (Hf30Sc2O63)", "note": "Its own record lists a doubt. In PET-MAD the free path passes through a structure 86 meV per formula unit below both polar states. The barrier that is given counts from the start, and the climb out of that structure is larger. On the free path HSE06 has only a point at the r²SCAN+rVV10 top, and is much lower there. Its own top may lie elsewhere on that path and be higher.", "r²SCAN+rVV10": 15.3, "r²SCAN": 8.9, "PBEsol": 12.7, "LDA": 20.1, "HSE06": 9.0}, {"member": "n = 2 (Hf28Sc4O62)", "note": "The free path began as the route across the cation planes. Its own record lists a doubt. On the route across the cation planes, in r²SCAN+rVV10, r²SCAN, PBEsol and LDA, an atom ends on another site than its own, as when it fills a vacancy. That hop is part of the route's energies and of the charge that it moves. In PET-MAD the free path passes through a structure 71 meV per formula unit below both polar states. The barrier that is given counts from the start, and the climb out of that structure is larger.", "r²SCAN+rVV10": 23.9, "r²SCAN": 24.3, "PBEsol": 23.1, "LDA": 24.3, "HSE06": 25.1}], "agreement": {"margin": 2.0, "all methods": {"on_each_member's_sign": {"agree": 3, "disagree": 0}, "on_each_pair's_order": {"agree": 2, "disagree": 1}}, "r²SCAN against r²SCAN+rVV10": {"on_each_member's_sign": {"agree": 3, "disagree": 0}, "on_each_pair's_order": {"agree": 2, "disagree": 1}, "mean_difference": -6.37, "mean_absolute_difference_as_percent_of_the_mean_size": 28.4, "mean_absolute_difference_in_changes_between_members_as_percent_of_their_mean_size": 87.1}, "PBEsol against r²SCAN+rVV10": {"on_each_member's_sign": {"agree": 3, "disagree": 0}, "on_each_pair's_order": {"agree": 3, "disagree": 0}, "mean_difference": -2.5, "mean_absolute_difference_as_percent_of_the_mean_size": 10.7, "mean_absolute_difference_in_changes_between_members_as_percent_of_their_mean_size": 21.3}, "LDA against r²SCAN+rVV10": {"on_each_member's_sign": {"agree": 3, "disagree": 0}, "on_each_pair's_order": {"agree": 3, "disagree": 0}, "mean_difference": 5.97, "mean_absolute_difference_as_percent_of_the_mean_size": 25.6, "mean_absolute_difference_in_changes_between_members_as_percent_of_their_mean_size": 79.4}, "HSE06 against r²SCAN+rVV10": {"on_each_member's_sign": {"agree": 3, "disagree": 0}, "on_each_pair's_order": {"agree": 2, "disagree": 1}, "mean_difference": -6.5, "mean_absolute_difference_as_percent_of_the_mean_size": 31.3, "mean_absolute_difference_in_changes_between_members_as_percent_of_their_mean_size": 100.6}}}, {"quantity": "the polarisation that reverses by the tetragonal structure, in μC/cm²", "methods_and_checks": ["DFT, from structures that the learned potential PET-MAD proposed. Each semilocal functional has its own relaxations, and any other method is a single point on those of r²SCAN+rVV10. A film is a bulk cell, strained from its own composition's stress-free polar phase. The nearest checks against measurements follow, for r²SCAN+rVV10. The polarisation by the tetragonal route, against spontaneous ones inferred from Y-doped HfO2 films: 12% off on 3 values (mark 20%). This met our marks. That polarisation, against √3 times the remanent one of (111) HfO2 films with Ce, Y or Zr: 2.1 times as large on 5 values (mark 20%); the changes are 46% off; 2 of 2 go the right way. This missed our marks. A remanent value counts only the part of a film that is polar and switches."], "members": [{"member": "n = 0 (Hf32O64)", "r²SCAN+rVV10": 46.4, "r²SCAN": 43.9, "PBEsol": 47.1, "LDA": 50.6}, {"member": "n = 1 (Hf30Sc2O63)", "r²SCAN+rVV10": 43.4, "r²SCAN": 41.1, "PBEsol": 44.1, "LDA": 47.5}, {"member": "n = 2 (Hf28Sc4O62)", "r²SCAN+rVV10": 43.2, "r²SCAN": 40.9, "PBEsol": 43.7, "LDA": 46.9}], "agreement": {"margin": 0.3, "all methods": {"on_each_member's_sign": {"agree": 3, "disagree": 0}, "on_each_pair's_order": {"agree": 2, "disagree": 0, "too_close_to_tell": 1}}, "r²SCAN against r²SCAN+rVV10": {"on_each_member's_sign": {"agree": 3, "disagree": 0}, "on_each_pair's_order": {"agree": 2, "disagree": 0, "too_close_to_tell": 1}, "mean_difference": -2.37, "mean_absolute_difference_as_percent_of_the_mean_size": 5.3, "mean_absolute_difference_in_changes_between_members_as_percent_of_their_mean_size": 6.3}, "PBEsol against r²SCAN+rVV10": {"on_each_member's_sign": {"agree": 3, "disagree": 0}, "on_each_pair's_order": {"agree": 2, "disagree": 0, "too_close_to_tell": 1}, "mean_difference": 0.633, "mean_absolute_difference_as_percent_of_the_mean_size": 1.4, "mean_absolute_difference_in_changes_between_members_as_percent_of_their_mean_size": 6.3}, "LDA against r²SCAN+rVV10": {"on_each_member's_sign": {"agree": 3, "disagree": 0}, "on_each_pair's_order": {"agree": 2, "disagree": 0, "too_close_to_tell": 1}, "mean_difference": 4.0, "mean_absolute_difference_as_percent_of_the_mean_size": 9.0, "mean_absolute_difference_in_changes_between_members_as_percent_of_their_mean_size": 15.6}}}, {"quantity": "the polarisation that reverses across the cation planes, in μC/cm²", "methods_and_checks": ["DFT, from structures that the learned potential PET-MAD proposed. Each semilocal functional has its own relaxations, and any other method is a single point on those of r²SCAN+rVV10. A film is a bulk cell, strained from its own composition's stress-free polar phase. The nearest checks against measurements follow, for r²SCAN+rVV10. The polarisation by the tetragonal route, against spontaneous ones inferred from Y-doped HfO2 films: 12% off on 3 values (mark 20%). This met our marks. That polarisation, against √3 times the remanent one of (111) HfO2 films with Ce, Y or Zr: 2.1 times as large on 5 values (mark 20%); the changes are 46% off; 2 of 2 go the right way. This missed our marks. A remanent value counts only the part of a film that is polar and switches."], "members": [{"member": "n = 0 (Hf32O64)", "r²SCAN+rVV10": 70.9, "r²SCAN": 72.8, "PBEsol": 70.3, "LDA": 68.8}, {"member": "n = 1 (Hf30Sc2O63)", "r²SCAN+rVV10": 69.9, "r²SCAN": 71.7, "PBEsol": 69.4, "LDA": 67.8}, {"member": "n = 2 (Hf28Sc4O62)", "note": "Its own record lists a doubt. On the route across the cation planes, in r²SCAN+rVV10, r²SCAN, PBEsol and LDA, an atom ends on another site than its own, as when it fills a vacancy. That hop is part of the route's energies and of the charge that it moves.", "r²SCAN+rVV10": 69.4, "r²SCAN": 70.9, "PBEsol": 68.8, "LDA": 67.8}], "agreement": {"margin": 0.3, "all methods": {"on_each_member's_sign": {"agree": 3, "disagree": 0}, "on_each_pair's_order": {"agree": 2, "disagree": 0, "too_close_to_tell": 1}}, "r²SCAN against r²SCAN+rVV10": {"on_each_member's_sign": {"agree": 3, "disagree": 0}, "on_each_pair's_order": {"agree": 3, "disagree": 0}, "mean_difference": 1.73, "mean_absolute_difference_as_percent_of_the_mean_size": 2.5, "mean_absolute_difference_in_changes_between_members_as_percent_of_their_mean_size": 26.7}, "PBEsol against r²SCAN+rVV10": {"on_each_member's_sign": {"agree": 3, "disagree": 0}, "on_each_pair's_order": {"agree": 3, "disagree": 0}, "mean_difference": -0.567, "mean_absolute_difference_as_percent_of_the_mean_size": 0.8, "mean_absolute_difference_in_changes_between_members_as_percent_of_their_mean_size": 6.7}, "LDA against r²SCAN+rVV10": {"on_each_member's_sign": {"agree": 3, "disagree": 0}, "on_each_pair's_order": {"agree": 2, "disagree": 0, "too_close_to_tell": 1}, "mean_difference": -1.93, "mean_absolute_difference_as_percent_of_the_mean_size": 2.8, "mean_absolute_difference_in_changes_between_members_as_percent_of_their_mean_size": 33.3}}}]}